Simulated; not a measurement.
{"formula": "Pb4IF7", "space_group": "Cmcm", "property": "electric field gradients and quadrupole couplings", "method": {"name": "r²SCAN", "program": "dft", "known_error": "In our tests on 74 crystals, 83 quadrupole couplings of various elements lay typically 10% from the measured ones, and within 25% four times in five, though small ones can be far off."}, "notes": ["The gradients are for atoms at rest. Vzz is the tensor's principal value of largest size. A coupling is the size of eQVzz/h, for the isotope's tabulated quadrupole moment Q (Stone, IAEA, INDC(NDS)-0833, 2021). A site's number counts its element's sites in the structure's order.", "Spin–orbit coupling is left out, which can move the gradients at and beside Pb and I. In our tests it moved some heavy elements' by next to nothing, and Bi's in Bi₂Se₃ by over half.", "We haven't compared a gradient at Pb1, Pb2, Pb3 and Pb4 with measurement, so the known error doesn't cover it.", "The remaining notes are on the crystal's structure and ground state.", "Without spin–orbit coupling, the gap in r²SCAN of a halide of Tl or Pb is typically about 10% too narrow.", "With spin–orbit coupling a gap in r²SCAN is usually too narrow, so it needn't be nearer the real one than the gap without."], "caution": "Some of these results are doubtful; see the notes after them.", "values": {"sites": {"Pb1": {"Vzz_1e21_V_per_m2": -1.44, "asymmetry": 0.92}, "Pb2": {"Vzz_1e21_V_per_m2": 1.99, "asymmetry": 0.52}, "Pb3": {"Vzz_1e21_V_per_m2": -4.06, "asymmetry": 0.22}, "Pb4": {"Vzz_1e21_V_per_m2": -23.9, "asymmetry": 0.02}, "I": {"Vzz_1e21_V_per_m2": 0.45, "asymmetry": 1.0, "isotope": "127I", "quadrupole_coupling_size_MHz": 7.46, "highest_NQR_line_MHz": 1.97}, "F1": {"Vzz_1e21_V_per_m2": 7.08, "asymmetry": 0.12}, "F2": {"Vzz_1e21_V_per_m2": -1.47, "asymmetry": 0.4}, "F3": {"Vzz_1e21_V_per_m2": 3.37, "asymmetry": 0.36}}}, "structure": {"cell": {"a": 6.093, "b": 24.964, "c": 6.018}, "sites": [["Pb", "4c", 0, 0.0465, 0.25], ["Pb", "4c", 0, 0.4414, 0.25], ["Pb", "4c", 0, 0.6737, 0.25], ["Pb", "4c", 0, 0.848, 0.25], ["I", "4c", 0, 0.2502, 0.25], ["F", "4c", 0, 0.9387, 0.25], ["F", "8e", 0.2744, 0, 0], ["F", "16h", 0.2327, 0.3795, 0.5197]], "relaxed_in": "r²SCAN", "starting_structure": "a calculated one from the Materials Project"}, "ground_state": {"method": "r²SCAN", "program": "dft", "energy_above_hull_meV_per_atom": 2, "magnetic_order": "none"}, "notes_on_the_results": {"notes": ["By Löwdin's projections, I's p orbital along the axis of Vzz holds 1.80 electrons, and the two across it 1.81 each on average. These counts move charge from anions to cations, so they compare only between sites with like neighbours, and to about 0.03 electron. In our tests an imbalance of under 0.2 electron followed the gradient poorly.", "Where the asymmetry is near 1, Vzz's sign and axis say little."]}, "run_times": {"this_property": ["r²SCAN single point with electric field gradients (24 atoms, 100 k-points): 13 s on 16 vCPUs (AMD EPYC).", "r²SCAN single point (24 atoms, 100 k-points): 14 s on 16 vCPUs (AMD EPYC).", "Together these used 7.2 vCPU-minutes."]}}